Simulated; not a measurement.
{"formula": "Zn2Ge2As3P", "space_group": "C2", "property": "point defect", "of": {"defect": "Li on Zn's site"}, "method": {"name": "DD-RSH-CAM supercell at one k-point, with the atoms held where r²SCAN left them after a search in PBEsol, and corrected for its size", "program": "VASP 6.6.1, with our DFT code for the band gap and the permittivities, and pydefect 0.10.1 for the correction", "known_error": "Four deep acceptors' levels were 0.4 to 1.2 eV deeper than measured."}, "notes": ["Charges from +1 to −1 were calculated, in a supercell of 48 atoms whose images lie 10.5 Å apart. There, at one mean-value k-point, away from Γ, VASP relaxed six defect structures with PBEsol, and then, with r²SCAN, the best at each charge that the defect held. A relaxation stops, often at its first step in the second functional, once it is predicted to gain under 4 meV more in the first or 8 meV in the second, and that gain is counted. One that runs out of steps may have up to 50 meV left. The size correction (after Kumagai and Oba) uses a static permittivity of 14.0 to 14.5 by axis.", "Only the nearest neighbours are listed, so longer bonds may be left out.", "A shallow level's depth isn't the hybrid's own, since the model takes its mass and permittivity from the study in r²SCAN."], "caution": "Some of these results are doubtful; see the notes after them.", "structure": {"cell": {"a": 12.393, "b": 5.625, "c": 5.605, "beta": 116.63}, "sites": [["Zn", "4c", 0.1208, 0, 0.8612], ["Ge", "4c", 0.1236, 0.4862, 0.3786], ["As", "2a", 0, 0.7392, 0], ["As", "4c", 0.2499, 0.2404, 0.2488], ["P", "2b", 0, 0.2484, 0.5]], "relaxed_in": "r²SCAN", "starting_structure": "a calculated one from the Open Quantum Materials Database"}, "values": {"host_band_gap_eV": 1.47, "stable_charges": [0, -1], "transition_levels": [{"charges": "0/-1", "above_valence_band_eV": 0.02, "below_conduction_band_eV": 1.45, "kind": "shallow acceptor"}]}, "ground_state": {"method": "r²SCAN", "program": "our DFT code", "energy_above_hull_meV_per_atom": 3, "magnetic_order": "none"}, "notes_on_the_results": {"notes": ["VASP then ran DD-RSH-CAM on two of the defect's structures and on the perfect cell, with the atoms held. Those are the states that were stable in r²SCAN or might become so, and the hybrid hasn't tested any other charge. The valence-band top is the perfect cell's highest level, moved by r²SCAN's step from its k-point to the true top, and the gap of 1.5 eV is DD-RSH-CAM's by our DFT code. DD-RSH-CAM's share of exact exchange falls from 100% at short range to 8% at long range, which is the inverse of the crystal's electronic permittivity, and is half way between at 0.4 Å.", "As the Fermi level rises through the gap, the defect's charge goes from 0 to −1. (0/−1) is shallow: no deeper state of its hole was found, and a hydrogen-like model with a calculated band mass of 0.24 free-electron masses binds it by roughly 0.016 eV. No positive state was found to be stable in the gap.", "Counting from the valence-band top, the study from r²SCAN's energies, in HSE06's gap of 1.4 eV, has (0/−1) shallow, about 0.016 eV from the valence-band top by a hydrogen-like model.", "At a charge of −1, it has 1 P at 2.37 Å and 3 As at 2.44 Å, where Zn had 1 P at 2.36 Å and 3 As at 2.45 Å.", "In DD-RSH-CAM some of the charge is in a band at a charge of 0, so that state is left out.", "These further numbers aren't settled. A state at a charge of 0 isn't counted, since some of the charge is in a band. If it is counted, then by DD-RSH-CAM's own states, at 0 and −1, (0/−1) lies 0.12 eV above the valence-band top. The energy of so spread a hole depends on the cell. At its one k-point, the perfect crystal's highest filled level lies 0.16 eV below the valence-band top, and the hole gains up to 0.15 eV by exchange with itself.", "The remaining notes are on the crystal's structure and ground state.", "At its size, the gap in r²SCAN is typically 20 to 40% too narrow, by our tests, and can be under half the real one."]}, "run_times": {"this_property": ["Our DFT code, r²SCAN DFPT permittivity and Born charges with their ground state (8 atoms, 128 k-points, 432-point k-mesh for the density and further k-points of its own for the field's response): 2.4 min on 16 vCPUs (AMD EPYC).", "Our DFT code, RPA@r²SCAN dielectric matrix at one q-point with its ground state (8 atoms, 4 k-points, 729 empty bands, 150 eV screening cutoff): 11 s on 16 vCPUs (AMD EPYC).", "Our DFT code, DD-RSH-CAM single point (8 atoms, 5×5×5 k-mesh): 1.8 min on 16 vCPUs (AMD EPYC).", "Our DFT code, DD-RSH-CAM's screened stand-in single point with band energies (8 atoms, 5×5×5 k-mesh, bands at 3 k-points): 2.7 min on 16 vCPUs (AMD EPYC).", "Our DFT code, r²SCAN single point (8 atoms, 48 k-points): 7 s on 4 vCPUs (AMD EPYC).", "Our DFT code, HSE06 single point with band energies (8 atoms, 5×5×5 k-mesh, bands at 3 k-points): 2.2 min on 16 vCPUs (AMD EPYC).", "Our DFT code, r²SCAN single point with band energies (8 atoms, 5×5×5 k-mesh, bands at 4 k-points): 10 s on 4 vCPUs (AMD EPYC).", "Our DFT code, r²SCAN DFPT Γ-point phonons, permittivity and Born charges with their ground state (8 atoms, 128 k-points, 432-point k-mesh for the density and further k-points of its own for the field's response): 2.5 min on 16 vCPUs (AMD EPYC).", "pydefect, finite-size charge corrections, 6 runs: 2 s each on 4 vCPUs (AMD EPYC), summing to 12 s.", "Its runs, timed or not, include those on the perfect crystal, and the semilocal search for the defect's structures."]}}